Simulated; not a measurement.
{"material": "amorphous SiO₂/largely crystalline HfO₂ with an oxide layer of 75% Ba and 25% Mg", "family": "dipole layers between amorphous silica and largely crystalline hafnia", "design": {"dopant": "Ba", "codopant": "Mg", "share": 25}, "added_cations_1e14_per_cm2": {"Ba": 5.44, "Mg": 1.81}, "method": "Learned potentials made this structure. NEP89 quenched the two films, and PET-MAD relaxed them, and then, with every mass set to 25 u, melted the middle of the stack at 5000 K, held it at 3200 K for 4.5 ps, cooled it to 1400 K in 9 ps and then to 100 K, and relaxed it. r²SCAN at 500 eV (PAW, Γ point, dipole correction) then relaxed it for up to 12 steps, towards 0.12 eV/Å. Atoms tagged 0 stayed where the potentials put them, and those tagged 2 moved as one body. The undoped stacks' and crystalline oxides' values were calculated beforehand in the DFT code, with the same PAW files. A threshold shift is the vacuum step of a blank, which is the same stack with a layer of HfO₂, less this stack's.", "check_against_measurements": "This method missed its check: for six elements, differences between mean shifts were 0.32 V off, where 0.25 was allowed and predicting no change gives 0.44. That supports a large change's direction, and not its size. The other quantities are unchecked. No measured shift was compared for Ba.", "limits": "There is no silicon channel, gate metal or fixed charge, and the layer was put at the interface by hand. The potentials have no explicit long-range electrostatics. PET-MAD's energies favour large dipoles more than r²SCAN's do, so it probably exaggerates differences between layers. The slab's free faces can set its gap. The melt's height is fixed by an assumed volume for each oxide, which the added thickness mostly repeats.", "note": "This is one small glass. Its step scatters from glass to glass by 0.6 to 1.2 V, depending on the layer, so only the mean of many is a prediction. A state's shares are as the DFT code divides it among the atoms, and another division would give other shares.", "zero_of_the_shifts": "The blank only adds HfO₂ to HfO₂, which should shift nothing, yet its vacuum step lies 0.26 ± 0.05 V from that of the stack with no layer, for an unknown cause. So the zero of these shifts is unsure by about that much, and those from the blank were mostly more negative than the measured ones.", "threshold_shift_of_all_cells_V": {"mean": -1.314, "standard_error": 0.082, "cells": 126, "mean_from_the_stack_with_no_layer": -1.048}, "r2SCAN": {"vacuum_step_hafnia_less_silica_eV": -1.62, "slab_gap_eV": 3.961, "highest_filled_state_shares": {"O": 0.94, "Si": 0.03, "Hf": 0.01, "Ba": 0.01, "Mg": 0.0}, "lowest_empty_state_shares": {"O": 0.39, "Si": 0.0, "Hf": 0.6, "Ba": 0.0, "Mg": 0.0}, "threshold_shift_V": 0.824, "largest_force_left_eV_per_angstrom": 0.059, "dopants": {"Ba": {"effective_coordination_number": 5.68, "oxygen_bond_angstrom": 2.72, "share_of_its_oxygens_on_Si": 0.58, "share_of_its_oxygens_on_Hf": 0.5}, "Mg": {"effective_coordination_number": 4.42, "oxygen_bond_angstrom": 2.001, "share_of_its_oxygens_on_Si": 0.0, "share_of_its_oxygens_on_Hf": 1.0}}, "Si_O_Si_bridges": 44, "oxygens_on_one_Si": 9, "O_O_bonds": 0}, "structure_from_the_learned_potentials": {"cell_angstrom": [10.5, 10.5, 29.0], "elements": "O Si O O Si O O O Si O O O Si Si O O Si O O Si Si Si O O O O O O O Si Si O O Si O Si Si O Si O O O O O O O Si O O Si O Si O Si O Si O O O Si O O O Si O O Si Si O O O O O O Hf O O Hf O Hf O Hf O O Hf O O O O O O Hf O O Hf Hf O O Hf O Hf O O O O O O Hf Hf Hf O Hf O Hf Hf O Hf O O O O Hf O O O Hf Hf O O Hf O O O Hf O O Hf O O O Hf O O O O Ba O O O Ba Ba Mg Ba O O Ba O Ba O Mg", "tags": "1110100111100111100000000110110111001101000010001111101001101001000010112221222212112121221121211111221121111122211211221122122112221211122212211111111111111111", "positions_angstrom": [[2.034, 7.076, 11.9], [9.578, 8.683, 12.042], [5.955, 6.151, 9.036], [5.727, 4.44, 7.225], [4.825, 7.526, 13.283], [9.86, 3.636, 5.825], [4.069, 10.345, 7.564], [7.453, 7.923, 10.207], [0.168, 9.428, 14.846], [6.903, 3.876, 9.645], [4.337, 6.012, 13.512], [3.89, 1.062, 5.222], [5.192, 7.603, 6.01], [5.95, 1.021, 10.954], [0.829, 5.516, 10.187], [3.238, 5.69, 9.052], [1.723, 6.385, 9.126], [2.062, 2.992, 5.574], [9.553, 6.292, 5.983], [6.739, 4.906, 8.383], [4.602, 10.347, 6.019], [10.162, 10.208, 6.451], [0.714, 2.523, 7.762], [4.682, 3.587, 5.137], [3.867, 2.398, 7.48], [8.057, 8.846, 12.599], [9.827, 0.081, 15.63], [0.279, 1.008, 5.654], [9.047, 2.454, 9.194], [8.548, 8.671, 9.283], [3.622, 2.554, 5.86], [1.88, 7.901, 9.615], [2.131, 1.772, 12.146], [6.827, 8.549, 11.55], [6.201, 0.14, 6.186], [4.479, 6.776, 8.853], [2.881, 8.265, 10.997], [0.574, 1.25, 10.18], [4.22, 1.172, 8.506], [3.068, 1.372, 9.629], [7.399, 4.626, 5.249], [4.439, 8.884, 5.312], [8.222, 4.952, 7.696], [5.248, 6.187, 5.215], [5.585, 1.158, 9.341], [1.017, 6.368, 7.691], [5.783, 4.693, 5.633], [9.318, 7.638, 8.319], [9.951, 7.076, 12.042], [0.742, 6.083, 11.724], [2.33, 9.835, 11.094], [2.048, 0.89, 10.794], [0.973, 4.911, 12.778], [8.778, 4.847, 6.15], [6.021, 9.92, 11.341], [7.301, 9.563, 6.689], [8.658, 9.953, 5.91], [10.418, 9.505, 13.165], [3.801, 8.502, 12.466], [10.303, 7.266, 7.075], [7.459, 1.605, 11.032], [10.142, 0.188, 8.005], [4.367, 7.405, 7.38], [8.079, 2.991, 10.415], [7.586, 9.566, 8.292], [0.325, 8.695, 6.421], [10.347, 1.604, 8.773], [0.586, 2.57, 6.146], [8.706, 3.774, 11.66], [6.732, 8.081, 6.286], [9.559, 9.244, 10.481], [4.272, 7.821, 10.098], [8.754, 9.352, 21.848], [5.254, 6.63, 22.048], [1.755, 8.104, 23.433], [0.351, 8.145, 19.632], [3.496, 1.708, 23.857], [0.001, 0.267, 22.327], [5.247, 4.1, 21.851], [0.001, 5.516, 22.334], [1.747, 9.425, 15.011], [5.256, 8.103, 23.438], [3.226, 5.377, 20.178], [3.462, 0.097, 20.186], [7.002, 0.266, 22.334], [7.617, 6.575, 16.244], [7.0, 1.705, 23.862], [7.272, 2.786, 19.79], [0.004, 9.399, 23.8], [1.752, 6.629, 22.045], [2.943, 4.544, 15.834], [8.863, 9.366, 19.631], [1.751, 1.38, 22.041], [0.141, 5.232, 20.238], [8.748, 2.852, 23.438], [1.664, 6.548, 19.55], [2.19, 3.081, 18.217], [5.981, 3.723, 14.925], [6.946, 6.301, 18.211], [1.086, 6.04, 17.714], [1.748, 2.851, 23.434], [7.007, 9.399, 23.81], [3.048, 8.138, 19.445], [10.318, 5.127, 15.634], [3.504, 6.96, 23.857], [5.824, 7.866, 18.528], [5.15, 10.486, 18.186], [5.53, 3.807, 19.636], [9.615, 6.544, 16.784], [4.745, 3.652, 16.32], [0.001, 1.705, 23.858], [3.502, 5.516, 22.332], [8.753, 6.63, 22.046], [3.645, 1.465, 18.218], [1.68, 9.673, 19.726], [8.751, 1.382, 22.045], [10.418, 1.154, 17.368], [3.966, 2.61, 19.938], [3.506, 9.402, 23.809], [0.005, 6.957, 23.862], [8.536, 7.867, 18.352], [1.281, 4.082, 16.743], [5.259, 9.35, 21.852], [5.252, 1.378, 22.048], [6.994, 5.388, 20.132], [8.755, 8.103, 23.435], [7.001, 5.515, 22.336], [10.422, 0.128, 20.212], [8.619, 0.249, 18.114], [3.501, 0.266, 22.331], [6.992, 4.148, 23.812], [1.758, 9.351, 21.848], [3.789, 1.845, 16.24], [5.248, 2.854, 23.437], [6.971, 10.152, 20.154], [10.051, 8.008, 15.448], [5.004, 9.19, 19.68], [8.743, 4.102, 21.854], [7.006, 6.956, 23.863], [1.749, 4.1, 21.851], [8.95, 3.995, 19.675], [10.494, 4.148, 23.808], [3.497, 4.151, 23.809], [5.428, 4.992, 17.898], [9.976, 2.72, 18.582], [2.103, 6.768, 14.632], [1.68, 0.339, 18.047], [5.507, 2.51, 17.956], [5.223, 8.395, 14.586], [10.424, 2.558, 13.202], [7.428, 5.311, 13.736], [2.296, 3.579, 20.076], [3.665, 3.997, 11.744], [0.492, 2.431, 15.964], [4.955, 1.776, 11.932], [7.088, 9.158, 16.139], [8.728, 5.174, 18.121], [3.677, 0.27, 13.921], [6.116, 7.301, 12.277], [6.864, 1.155, 18.736]]}, "structure_after_r2SCAN": {"cell_angstrom": [10.5, 10.5, 29.0], "elements": "O Si O O Si O O O Si O O O Si Si O O Si O O Si Si Si O O O O O O O Si Si O O Si O Si Si O Si O O O O O O O Si O O Si O Si O Si O Si O O O Si O O O Si O O Si Si O O O O O O Hf O O Hf O Hf O Hf O O Hf O O O O O O Hf O O Hf Hf O O Hf O Hf O O O O O O Hf Hf Hf O Hf O Hf Hf O Hf O O O O Hf O O O Hf Hf O O Hf O O O Hf O O Hf O O O Hf O O O O Ba O O O Ba Ba Mg Ba O O Ba O Ba O Mg", "tags": "1110100111100111100000000110110111001101000010001111101001101001000010112221222212112121221121211111221121111122211211221122122112221211122212211111111111111111", "positions_angstrom": [[2.012, 7.022, 11.882], [9.622, 8.622, 11.938], [5.968, 6.161, 9.033], [5.727, 4.44, 7.225], [4.873, 7.487, 13.24], [9.86, 3.636, 5.825], [4.069, 10.345, 7.564], [7.47, 7.94, 10.2], [0.214, 9.269, 14.644], [6.862, 3.842, 9.61], [4.465, 5.958, 13.491], [3.89, 1.062, 5.222], [5.192, 7.603, 6.01], [5.961, 1.03, 10.919], [0.831, 5.47, 10.144], [3.248, 5.686, 9.035], [1.731, 6.355, 9.114], [2.062, 2.992, 5.574], [9.553, 6.292, 5.983], [6.739, 4.906, 8.383], [4.602, 10.347, 6.019], [10.162, 10.208, 6.451], [0.714, 2.523, 7.762], [4.682, 3.587, 5.137], [3.867, 2.398, 7.48], [8.127, 8.879, 12.565], [9.754, -0.144, 15.366], [0.279, 1.008, 5.654], [9.009, 2.417, 9.121], [8.553, 8.677, 9.257], [3.622, 2.554, 5.86], [1.862, 7.874, 9.614], [2.121, 1.72, 12.126], [6.871, 8.582, 11.54], [6.201, 0.14, 6.186], [4.479, 6.776, 8.853], [2.865, 8.217, 10.975], [0.558, 1.246, 10.185], [4.22, 1.172, 8.506], [3.055, 1.333, 9.607], [7.399, 4.626, 5.249], [4.439, 8.884, 5.312], [8.222, 4.952, 7.696], [5.248, 6.187, 5.215], [5.604, 1.142, 9.312], [1.017, 6.368, 7.691], [5.783, 4.693, 5.633], [9.318, 7.638, 8.319], [9.916, 7.005, 11.93], [0.729, 6.014, 11.685], [2.356, 9.805, 11.09], [2.045, 0.854, 10.77], [0.979, 4.826, 12.707], [8.778, 4.847, 6.15], [6.041, 9.939, 11.364], [7.301, 9.563, 6.689], [8.658, 9.953, 5.91], [10.557, 9.418, 12.982], [3.796, 8.391, 12.426], [10.303, 7.266, 7.075], [7.474, 1.614, 11.022], [10.142, 0.188, 8.005], [4.367, 7.405, 7.38], [8.065, 2.98, 10.33], [7.586, 9.566, 8.292], [0.325, 8.695, 6.421], [10.347, 1.604, 8.773], [0.586, 2.57, 6.146], [8.732, 3.812, 11.511], [6.732, 8.081, 6.286], [9.583, 9.249, 10.418], [4.266, 7.823, 10.08], [8.668, 9.069, 21.391], [5.169, 6.346, 21.59], [1.67, 7.82, 22.976], [0.277, 7.869, 19.165], [3.411, 1.424, 23.4], [-0.084, -0.016, 21.87], [5.162, 3.816, 21.393], [-0.084, 5.232, 21.877], [1.765, 9.321, 14.939], [5.171, 7.819, 22.98], [3.156, 5.101, 19.721], [3.377, -0.168, 19.747], [6.917, -0.018, 21.877], [7.578, 6.37, 15.8], [6.915, 1.422, 23.405], [7.145, 2.558, 19.372], [-0.081, 9.115, 23.343], [1.667, 6.345, 21.588], [2.869, 4.262, 15.309], [8.778, 9.12, 19.193], [1.665, 1.096, 21.584], [0.063, 4.979, 19.782], [8.663, 2.568, 22.981], [1.595, 6.289, 19.104], [2.046, 2.848, 17.76], [5.878, 3.42, 14.47], [6.851, 6.081, 17.73], [1.066, 5.795, 17.248], [1.663, 2.568, 22.977], [6.922, 9.115, 23.353], [2.975, 7.868, 18.968], [10.164, 4.838, 15.246], [3.418, 6.676, 23.4], [5.743, 7.624, 18.109], [5.076, 10.275, 17.764], [5.407, 3.594, 19.185], [9.556, 6.285, 16.377], [4.675, 3.438, 15.89], [-0.085, 1.421, 23.401], [3.417, 5.233, 21.875], [8.668, 6.346, 21.589], [3.558, 1.224, 17.803], [1.616, 9.392, 19.273], [8.666, 1.099, 21.588], [10.367, 0.955, 17.055], [3.844, 2.376, 19.488], [3.421, 9.118, 23.351], [-0.08, 6.673, 23.404], [8.45, 7.63, 17.926], [1.22, 3.856, 16.262], [5.174, 9.066, 21.395], [5.167, 1.095, 21.591], [6.889, 5.148, 19.67], [8.67, 7.819, 22.978], [6.916, 5.231, 21.878], [10.358, -0.142, 19.753], [8.535, 0.029, 17.729], [3.416, -0.018, 21.874], [6.906, 3.864, 23.354], [1.673, 9.067, 21.39], [3.683, 1.658, 15.851], [5.163, 2.57, 22.979], [6.884, 9.898, 19.719], [10.097, 7.809, 15.14], [4.931, 8.956, 19.223], [8.657, 3.818, 21.396], [6.92, 6.672, 23.405], [1.663, 3.817, 21.394], [8.812, 3.775, 19.252], [10.408, 3.864, 23.35], [3.412, 3.867, 23.351], [5.322, 4.79, 17.428], [9.86, 2.476, 18.255], [2.257, 6.767, 14.628], [1.634, 0.111, 17.651], [5.422, 2.305, 17.532], [5.175, 8.384, 14.533], [10.328, 2.435, 12.992], [7.384, 5.123, 13.405], [2.16, 3.334, 19.607], [3.591, 3.956, 11.936], [0.38, 2.189, 15.606], [4.944, 1.778, 11.862], [7.305, 9.033, 15.674], [8.631, 4.947, 17.692], [3.692, 0.174, 13.717], [6.183, 7.328, 12.269], [6.773, 0.924, 18.319]]}, "run_times": ["melt and quench of 2 cells with the learned potential PET-MAD, 64 runs (160 atoms): 1,938 to 5,224 s each on 4 vCPUs (AMD EPYC, Intel Xeon).", "r²SCAN relaxation, 127 runs (160 atoms): 118 to 1,087 s each on 16 vCPUs (AMD EPYC, Intel Xeon).", "HSE06 single point, 4 runs (160 atoms): 480 to 941 s each on 16 vCPUs (AMD EPYC, Intel Xeon)."]}